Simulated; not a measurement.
{"formula": "Cd3Zn2TeSe4", "space_group": "Imm2", "property": "surface energy and band edges", "of": {"face": "(0 1 0)", "terminations": ["CdSe, with Zn at 1.98 Å beneath it as cut", "CdTe, with CdSe at 2.40 Å beneath it as cut"]}, "method": {"name": "r²SCAN+rVV10 on a slab, with HSE06 for the band edges that are marked so", "program": "dft", "known_error": "In our tests on ten faces, ionisation energies were on average 0.4 eV off in HSE06 and 0.8 in r²SCAN, and up to 1.1 and 1.7 too low (MgO), and seven faces' affinities 0.3 and 0.4 eV off on average, and up to 0.9 and 1.2; the surface energy is untested."}, "notes": ["The cut breaks 4.0 Cd–Se (2.64 Å) and 4.0 Cd–Te (2.79 Å) bonds per nm², for the two new faces together.", "The slab's two sides differ, so its energy and stress are their means, and any pair of numbers is in the order of the terminations.", "The slab is bare and stoichiometric. A learned potential (PET-OMat) chose its cut and starting positions, from which r²SCAN+rVV10 relaxed it, with its middle held. A reconstruction may have been missed.", "The values leave out spin–orbit coupling.", "The remaining notes are on the crystal's structure and ground state.", "Without spin–orbit coupling, a narrow gap in r²SCAN+rVV10 of a compound of Sb, Te, Hg or Tl can be too wide as well as too narrow."], "caution": "Some of these results are doubtful; see the notes after them.", "structure": {"cell": {"a": 4.215, "b": 21.477, "c": 5.929}, "sites": [["Cd", "2a", 0, 0, 0], ["Cd", "4d", 0, 0.3863, 0.0332], ["Zn", "4d", 0, 0.2042, 0.0311], ["Te", "2b", 0, 0.5, 0.804], ["Se", "4d", 0, 0.1101, 0.8001], ["Se", "4d", 0, 0.2904, 0.7558]], "relaxed_in": "r²SCAN+rVV10", "starting_structure": "a calculated one, made by putting other elements into a structure from the Materials Project or the Crystallography Open Database and relaxing it with the learned potential PET-OMat", "slab": {"atoms": 20, "thickness_A": 21.5, "surface_cell": {"a": 4.22, "b": 5.93, "gamma": 90.0}}}, "values": {"mean_surface_energy_J_per_m2": 0.44, "ionisation_energy_eV": [5.37, 5.24], "electron_affinity_eV": [4.56, 4.43], "ionisation_energy_hse06_eV": [5.6, 5.48], "electron_affinity_hse06_eV": [4.32, 4.2], "mean_tensile_surface_stress_averaged_over_directions_N_per_m": 0.5, "outer_atoms_move_out_from_slab_middle_A": [{"Se": 0.18, "Cd": -0.43}, {"Cd": -0.56, "Te": 0.31}]}, "ground_state": {"method": "r²SCAN+rVV10", "program": "dft", "energy_above_hull_meV_per_atom": 29, "magnetic_order": "none"}, "notes_on_the_results": {"notes": ["The surface stress isn't converged with thickness: a thinner slab gives 0.3 N/m.", "Another cut of this face gives 0.51 J/m²."]}, "run_times": {"this_property": ["The learned potential PET-OMat, first guess at the structure, which DFT may not use (10 atoms): 6 s on 4 vCPUs (Intel Xeon).", "The learned potential PET-OMat, screening and relaxations of candidate slabs, 3 runs (at most 128 atoms): from 34 s (1 face) to 4.5 min (14 faces) on 16 vCPUs (AMD EPYC), summing to 6.4 min.", "r²SCAN+rVV10 relaxation in a fixed cell, 5 runs (cell with vacuum): from 11 s (10 atoms, 24 k-points, 4 steps) to 3.2 min (80 atoms, 8 k-points, 5 steps) on 16 vCPUs (AMD EPYC), summing to 6.5 min.", "r²SCAN+rVV10 relaxation in a fixed cell (10 atoms, 24 k-points, cell with vacuum, 6 steps): 43 s on 4 vCPUs (Intel Xeon 6975P-C).", "r²SCAN+rVV10 relaxation in a fixed cell (80 atoms, 6 k-points, cell with vacuum, 4 steps): 7 s on one H100 GPU.", "r²SCAN+rVV10 single point, 7 runs: from 14 s (10 atoms, 35 k-points, cell with vacuum) to 3.9 min (50 atoms, 10 k-points, cell with vacuum) on 4 vCPUs, summing to 9.3 min.", "r²SCAN+rVV10 single point, 4 runs (cell with vacuum): from 17 s (20 atoms, 35 k-points) to 3.4 min (80 atoms, 10 k-points) on 16 vCPUs (AMD EPYC), summing to 9.7 min.", "r²SCAN+rVV10 single point (50 atoms, 9 k-points, cell with vacuum): 5 s on one H100 GPU.", "r²SCAN+rVV10 single point with band energies, 4 runs (cell with vacuum): from 34 s (20 atoms, 35 k-points, bands at 33 k-points) to 4.5 min (80 atoms, 9 k-points, bands at 14 k-points) on 16 vCPUs (AMD EPYC), summing to 9.8 min.", "r²SCAN+rVV10 single point with band energies (10 atoms, 64 k-points, bands at 1 k-point): 14 s on 4 vCPUs (AMD EPYC).", "HSE06 single point (10 atoms, 64 k-points): 28 s on 16 vCPUs (AMD EPYC).", "r²SCAN+rVV10 single point, 3 runs (cell with vacuum): from 20 s (50 atoms, 3 k-points) to 33 s (50 atoms, 4 k-points) on 16 vCPUs (AMD EPYC), summing to 73 s.", "r²SCAN+rVV10 single point, 2 runs (10 atoms, 12 k-points, cell with vacuum): 11 to 12 s each on 4 vCPUs (AMD EPYC).", "HSE06 single point, 4 runs (cell with vacuum): from 19 s (10 atoms, 12 k-points) to 3.8 min (50 atoms, 3 k-points) on 16 vCPUs (AMD EPYC), summing to 8.2 min.", "r²SCAN+rVV10 relaxation in a fixed cell (20 atoms, 24 k-points, cell with vacuum, 5 steps): 31 s on 16 vCPUs (AMD EPYC).", "r²SCAN+rVV10 single point with band energies (10 atoms, 100 k-points, bands at 1 k-point): 19 s on 4 vCPUs (Intel Xeon 6975P-C).", "Together these used 12 vCPU-hours and 12 s of an H100.", "These runs were for 4 cuts of its faces together."]}}